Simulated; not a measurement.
{"formula": "KRhGeO4", "space_group": "Imma", "property": "refractive index and optical absorption", "method": {"name": "r²SCAN by independent particles, moved to HSE06's gap, without excitons, local fields, phonons or spin–orbit coupling", "program": "dft", "known_error": "In our tests on 54 crystals with direct gaps over 1.2 eV, it missed the refractive index measured below the gap by 3% on average, while Abbe numbers were about a quarter too high, and absorption near the edge was often only half the measured."}, "notes": ["If this gap lies between the filled and the empty d levels of Rh, excitations within that shell can absorb light far below it.", "The onsets share the error of HSE06's gap. In our tests on 13 compounds of Ru, Rh or Os without moments, to which it gave under 2.3 eV, HSE06's gap was always wider than the measured one, by 0.35 eV on average.", "Coordinates of k are in the reciprocal axes of the conventional cell.", "The remaining notes are on the crystal's structure and ground state.", "In our tests on compounds of Rh, Ir, Pd, Pt or Au with oxygen or a halogen, the gap in r²SCAN was typically 30 to 50% narrower than HSE06's, which may itself be too wide."], "values": {"refractive_index_at_long_wavelengths": 2.15, "electronic_permittivity": 4.62, "refractive_index_at_589_nm": 2.23, "refractive_index_at_589_nm_by_polarisation": {"along a": 2.07, "along b": 2.46, "along c": 2.15}, "birefringence_at_long_wavelengths": 0.313, "birefringence_at_589_nm": 0.389, "abbe_number": 17, "onset_of_direct_absorption_at_1_per_μm_eV": 3.27, "onset_above_band_gap_eV": 0.11, "onset_of_direct_absorption_at_10_per_μm_eV": 3.7, "direct_absorption_at_589_nm_per_μm": 0, "efficiency_of_an_ideal_solar_cell_0.5_μm_thick_by_direct_absorption_percent": 2.3}, "structure": {"cell": {"a": 5.902, "b": 6.831, "c": 8.542}, "sites": [["K", "4e", 0, 0.25, 0.6643], ["Rh", "4a", 0, 0, 0], ["Ge", "4c", 0.25, 0.25, 0.25], ["O", "8h", 0, 0.0681, 0.2391], ["O", "8i", 0.2106, 0.25, 0.0289]], "relaxed_in": "r²SCAN", "starting_structure": "a guess, made by putting other elements into a known structure and scaling its cell"}, "ground_state": {"method": "r²SCAN", "program": "dft", "energy_above_hull_meV_per_atom": 171, "magnetic_order": "none"}, "notes_on_the_results": {"notes": ["Every transition is moved up by 1.52 eV, which makes the least direct gap 3.23 eV, as in HSE06. The band gap in HSE06 is 3.15 eV, and without phonons nothing is absorbed between the two.", "The transition across r²SCAN's least direct gap, at the zone-boundary point k = (0.5, 0, 0.5), is forbidden or nearly so: its Kane energy 2|p|²/m is under 0.01 eV. The first transition at that point whose mean Kane energy is 1 eV or more lies 2.32 eV higher.", "Some polarisation reaches 1 per μm at 3.24 eV, and at 3.65 eV all of them do, a spread of 0.41 eV. By axis, it is first reached at 3.65 eV along a, 3.24 eV along b and 3.61 eV along c.", "Up to 10 eV, the mean ε₂, smoothed by 0.1 eV, has peaks of 5.0 at 5.2 eV, 6.4 at 5.9 eV and 5.6 at 6.8 eV.", "Sunlight (AM1.5G) offers 1.2 mA/cm² above the band gap of 3.15 eV, of which a film 500 nm thick on a mirror, with no reflection at its front, absorbs 0.9 by direct transitions. With only the radiative loss of a perfect absorber with that gap, a film's efficiency would be 2.3%."]}, "run_times": {"this_property": ["HSE06 single point with band energies (14 atoms, 4×4×4 k-mesh, bands at 1 k-point): 13 s on 16 vCPUs (AMD EPYC).", "r²SCAN single point with independent-particle optics (14 atoms, 96 k-points, 48-point k-mesh for the optics, 114 bands, k·p interpolation between the k-points): 34 s on 4 vCPUs (Intel Xeon).", "r²SCAN single point with independent-particle optics (14 atoms, 96 k-points, 1 k-point for the optics, 30 empty bands): 15 s on 4 vCPUs (Intel Xeon).", "Together these used 6.7 vCPU-minutes."]}}